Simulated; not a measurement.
{"formula": "BiNi2BP2O10", "space_group": "P2_1/m", "property": "Raman spectrum", "method": {"name": "harmonic modes at Γ, from force constants by displacements in r²SCAN+U, and Raman tensors by perturbation theory in PBEsol, with Placzek's formula for a powder's areas at 532 nm and 300 K, off resonance", "program": "The DFT code, with our own scripts for the modes, their symmetries and their areas", "known_error": "In our tests on 11 magnets with a gap, ten of them with a U, half of 62 measured Raman lines were met within 1.2%, and nine in ten within 3.8%."}, "notes": ["Strongest means of largest area. Widths aren't calculated, and a narrow line may stand taller.", "At third order the DFT code takes a magnet only in a GGA without a U, whose gap is usually far too narrow, and the response may then be several times too large. So the lines' areas, the permittivity and any longitudinal frequency are unsettled, and nothing that rests on them counts as a value.", "Only a few kinds of bond are examined in naming a mode's motion, so it may also stretch others.", "Scattering by magnons is left out.", "The vibrations are calculated without spin–orbit coupling, which can shift them with such heavy atoms.", "The remaining notes are on the crystal's structure and ground state.", "In our tests on oxides of divalent Mn or Ni, the gap in r²SCAN with a U was mostly too narrow, by up to 1.8 eV.", "r²SCAN+U can choose the wrong magnetic order, or give one to a crystal that really has none."], "caution": "Some of these results are doubtful; see the notes after them.", "structure": {"cell": {"a": 5.052, "b": 11.262, "c": 6.335, "beta": 107.1}, "sites": [["Bi", "2e", 0.2489, 0.25, 0.0566], ["Ni", "4f", 0.1509, 0.6058, 0.6648], ["B", "2e", 0.4377, 0.25, 0.512], ["P", "4f", 0.2937, 0.5645, 0.2144], ["O", "2e", 0.1513, 0.25, 0.3639], ["O", "2e", 0.6258, 0.25, 0.3743], ["O", "4f", 0.0833, 0.5492, 0.3451], ["O", "4f", 0.1463, 0.6253, 0.9922], ["O", "4f", 0.4303, 0.0518, 0.1815], ["O", "4f", 0.4658, 0.1446, 0.6542]], "relaxed_in": "r²SCAN+U (U = 2.4 eV on Ni)", "starting_structure": "a measured one from the Crystallography Open Database"}, "values": {"lines_allowed_by_symmetry": 48, "strongest_line_cm-1": null, "strongest_line_percent_of_area": null, "strongest_line_efficiency_1e-9_per_cm_per_sr": null, "total_efficiency_1e-9_per_cm_per_sr": null, "lines": [{"frequency_cm-1": 79, "symmetry": "Ag", "area_percent_of_strongest": null, "kinetic_energy_and_motion": "Bi 91%"}, {"frequency_cm-1": 90, "symmetry": "Bg", "area_percent_of_strongest": null, "kinetic_energy_and_motion": "Bi 72%, O 18%"}, {"frequency_cm-1": 91, "symmetry": "Ag", "area_percent_of_strongest": null, "kinetic_energy_and_motion": "Bi 74%"}, {"frequency_cm-1": 110, "symmetry": "Bg", "area_percent_of_strongest": null, "kinetic_energy_and_motion": "O 76%; bends BP₂O₁₀ groups"}, {"frequency_cm-1": 149, "symmetry": "Bg", "area_percent_of_strongest": null, "kinetic_energy_and_motion": "Ni 77%"}, {"frequency_cm-1": 154, "symmetry": "Ag", "area_percent_of_strongest": null, "kinetic_energy_and_motion": "Ni 79%"}, {"frequency_cm-1": 166, "symmetry": "Ag", "area_percent_of_strongest": null, "kinetic_energy_and_motion": "O 77%"}, {"frequency_cm-1": 170, "symmetry": "Bg", "area_percent_of_strongest": null, "kinetic_energy_and_motion": "O 54%, Ni 34%"}, {"frequency_cm-1": 190, "symmetry": "Ag", "area_percent_of_strongest": null, "kinetic_energy_and_motion": "Ni 58%, Bi 19%, O 16%"}, {"frequency_cm-1": 194, "symmetry": "Bg", "area_percent_of_strongest": null, "kinetic_energy_and_motion": "Ni 53%, O 32%"}, {"frequency_cm-1": 197, "symmetry": "Bg", "area_percent_of_strongest": null, "kinetic_energy_and_motion": "O 60%, P 27%"}, {"frequency_cm-1": 208, "symmetry": "Bg", "area_percent_of_strongest": null, "kinetic_energy_and_motion": "Ni 50%, O 40%"}, {"frequency_cm-1": 214, "symmetry": "Ag", "area_percent_of_strongest": null, "kinetic_energy_and_motion": "O 59%, Ni 28%"}, {"frequency_cm-1": 232, "symmetry": "Ag", "area_percent_of_strongest": null, "kinetic_energy_and_motion": "Ni 56%, O 29%"}, {"frequency_cm-1": 244, "symmetry": "Bg", "area_percent_of_strongest": null, "kinetic_energy_and_motion": "O 58%, Ni 30%"}, {"frequency_cm-1": 258, "symmetry": "Ag", "area_percent_of_strongest": null, "kinetic_energy_and_motion": "O 79%; bends BP₂O₁₀ groups"}, {"frequency_cm-1": 264, "symmetry": "Ag", "area_percent_of_strongest": null, "kinetic_energy_and_motion": "O 70%, P 15%"}, {"frequency_cm-1": 302, "symmetry": "Bg", "area_percent_of_strongest": null, "kinetic_energy_and_motion": "O 84%; bends BP₂O₁₀ groups"}, {"frequency_cm-1": 318, "symmetry": "Ag", "area_percent_of_strongest": null, "kinetic_energy_and_motion": "O 84%; bends BP₂O₁₀ groups"}, {"frequency_cm-1": 332, "symmetry": "Bg", "area_percent_of_strongest": null, "kinetic_energy_and_motion": "O 75%; bends BP₂O₁₀ groups"}, {"frequency_cm-1": 336, "symmetry": "Ag", "area_percent_of_strongest": null, "kinetic_energy_and_motion": "O 74%, P 17%; bends BP₂O₁₀ groups"}, {"frequency_cm-1": 346, "symmetry": "Ag", "area_percent_of_strongest": null, "kinetic_energy_and_motion": "O 76%; stretches Ni–O"}, {"frequency_cm-1": 368, "symmetry": "Bg", "area_percent_of_strongest": null, "kinetic_energy_and_motion": "O 91%; bends BP₂O₁₀ groups"}, {"frequency_cm-1": 396, "symmetry": "Bg", "area_percent_of_strongest": null, "kinetic_energy_and_motion": "O 95%; bends BP₂O₁₀ groups"}, {"frequency_cm-1": 412, "symmetry": "Ag", "area_percent_of_strongest": null, "kinetic_energy_and_motion": "O 89%; bends BP₂O₁₀ groups"}, {"frequency_cm-1": 430, "symmetry": "Ag", "area_percent_of_strongest": null, "kinetic_energy_and_motion": "O 95%; bends BP₂O₁₀ groups"}, {"frequency_cm-1": 445, "symmetry": "Bg", "area_percent_of_strongest": null, "kinetic_energy_and_motion": "O 93%; bends BP₂O₁₀ groups"}, {"frequency_cm-1": 529, "symmetry": "Bg", "area_percent_of_strongest": null, "kinetic_energy_and_motion": "O 82%, P 16%; bends BP₂O₁₀ groups"}, {"frequency_cm-1": 536, "symmetry": "Ag", "area_percent_of_strongest": null, "kinetic_energy_and_motion": "O 78%, P 16%; bends BP₂O₁₀ groups"}, {"frequency_cm-1": 536, "symmetry": "Bg", "area_percent_of_strongest": null, "kinetic_energy_and_motion": "O 71%, P 23%; bends BP₂O₁₀ groups"}, {"frequency_cm-1": 558, "symmetry": "Ag", "area_percent_of_strongest": null, "kinetic_energy_and_motion": "O 85%; bends BP₂O₁₀ groups"}, {"frequency_cm-1": 574, "symmetry": "Ag", "area_percent_of_strongest": null, "kinetic_energy_and_motion": "O 88%; bends BP₂O₁₀ groups"}, {"frequency_cm-1": 597, "symmetry": "Bg", "area_percent_of_strongest": null, "kinetic_energy_and_motion": "O 77%, P 22%; bends BP₂O₁₀ groups"}, {"frequency_cm-1": 629, "symmetry": "Ag", "area_percent_of_strongest": null, "kinetic_energy_and_motion": "O 70%, P 26%; bends BP₂O₁₀ groups"}, {"frequency_cm-1": 633, "symmetry": "Bg", "area_percent_of_strongest": null, "kinetic_energy_and_motion": "O 81%, P 16%; bends BP₂O₁₀ groups"}, {"frequency_cm-1": 636, "symmetry": "Ag", "area_percent_of_strongest": null, "kinetic_energy_and_motion": "O 89%; bends BP₂O₁₀ groups"}, {"frequency_cm-1": 760, "symmetry": "Ag", "area_percent_of_strongest": null, "kinetic_energy_and_motion": "O 85%; stretches Ni–O"}, {"frequency_cm-1": 874, "symmetry": "Bg", "area_percent_of_strongest": null, "kinetic_energy_and_motion": "O 54%, B 42%; stretches P–O"}, {"frequency_cm-1": 900, "symmetry": "Ag", "area_percent_of_strongest": null, "kinetic_energy_and_motion": "O 49%, B 49%; stretches B–O"}, {"frequency_cm-1": 922, "symmetry": "Ag", "area_percent_of_strongest": null, "kinetic_energy_and_motion": "B 75%, O 25%; stretches B–O antisymmetrically"}, {"frequency_cm-1": 1010, "symmetry": "Bg", "area_percent_of_strongest": null, "kinetic_energy_and_motion": "O 53%, P 40%; stretches P–O antisymmetrically"}, {"frequency_cm-1": 1017, "symmetry": "Ag", "area_percent_of_strongest": null, "kinetic_energy_and_motion": "O 57%, P 37%; stretches P–O antisymmetrically"}, {"frequency_cm-1": 1025, "symmetry": "Bg", "area_percent_of_strongest": null, "kinetic_energy_and_motion": "O 63%, P 34%; stretches P–O"}, {"frequency_cm-1": 1044, "symmetry": "Ag", "area_percent_of_strongest": null, "kinetic_energy_and_motion": "O 64%, B 23%; stretches P–O"}, {"frequency_cm-1": 1059, "symmetry": "Bg", "area_percent_of_strongest": null, "kinetic_energy_and_motion": "O 65%, P 22%; stretches P–O antisymmetrically"}, {"frequency_cm-1": 1085, "symmetry": "Ag", "area_percent_of_strongest": null, "kinetic_energy_and_motion": "O 58%, P 38%; stretches P–O antisymmetrically"}, {"frequency_cm-1": 1087, "symmetry": "Bg", "area_percent_of_strongest": null, "kinetic_energy_and_motion": "O 66%, P 22%; stretches P–O antisymmetrically"}, {"frequency_cm-1": 1131, "symmetry": "Ag", "area_percent_of_strongest": null, "kinetic_energy_and_motion": "O 77%, P 23%"}], "optical_modes_by_where_symmetry_allows_them": {"Raman": "26Ag + 22Bg", "infrared": "21Au + 24Bu"}, "mean_electronic_permittivity_in_PBEsol": null}, "ground_state": {"method": "r²SCAN+U", "program": "dft", "energy_above_hull_meV_per_atom": 0, "magnetic_order": "antiferromagnetic"}, "notes_on_the_results": {"notes": ["By the unsettled areas, the line of largest area, at 91 cm⁻¹ and of symmetry Ag, has an efficiency of 107 × 10⁻⁹ per cm and steradian, and 10% of the area of all the lines. Together, they have 1094 × 10⁻⁹ per cm and steradian.", "The line at 154 cm⁻¹ is 92% as strong as the strongest, so a small error could make them change places.", "In the vibration at 91 cm⁻¹, with the largest move of an atom taken as 0.1 Å, the first-order changes of length include −0.02 to +0.02 Å for Ni–O (2.03 to 2.20 Å long, and changing most at 2.10) and −0.03 to −0.01 Å for Bi–O (2.14 to 2.45 Å long, and changing most at 2.45).", "For the three strongest lines by the unsettled areas, the sites with at least 15% of the kinetic energy are: Bi (74%) in the Ag line at 91 cm⁻¹; Ni (79%) in the Ag line at 154 cm⁻¹; O2 (36%) and O5 (19%) in the Ag line at 318 cm⁻¹. An element's sites are numbered in the structure's order.", "With a least direct gap of only 1.13 eV in PBEsol, the Raman strengths are rough, and in our test a gap of 1.2 eV gave ZnO the wrong strongest line. They grow fast as a gap narrows, so any error in the gap shows in them, and a laser of 2.33 eV that is near the real gap, or above it, gives other strengths, by resonance.", "A separate calculation of its harmonic spectrum, by frozen waves, found no imaginary mode at its own wavevectors."]}, "run_times": {"this_property": ["r²SCAN+U finite-difference Γ-point phonons with their ground state (32 atoms, 24 k-points, spin-polarised): 70 min on 16 vCPUs (AMD EPYC).", "PBEsol single point (32 atoms, 24 k-points, spin-polarised): 35 s on 4 vCPUs (AMD EPYC).", "PBEsol single point (32 atoms, 126 k-points, spin-polarised): 37 s on 16 vCPUs (AMD EPYC).", "PBEsol DFPT Raman tensors and χ⁽²⁾ with their ground state (32 atoms, 40 k-points, 144-point k-mesh for the field's response in a reduced basis, spin-polarised): 75 min on 16 vCPUs (AMD EPYC).", "PBEsol single point with band energies, 2 runs (32 atoms, 126 k-points, spin-polarised): 42 s (bands at 21 k-points) and 87 s (bands at 96 k-points) on 16 vCPUs (AMD EPYC).", "Together these used 39 vCPU-hours."]}}